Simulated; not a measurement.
{"formula": "Ni2SiO4", "space_group": "Pnma", "property": "magnetic ordering temperature, exchange couplings and magnons", "method": {"name": "r²SCAN+U (U = 2.4 eV on Ni) fit to collinear orders' energies, with a classical Monte Carlo", "program": "The DFT code and UppASD 6.0.2", "known_error": "On oxides and fluorides with a U it was mostly too low, and came within a quarter of the measured ordering temperature for 7 of 9 in our first test but only 1 of 11 in a second, where it gave 0.1 to 2 times the measured one, and it was far too high for a ferromagnetic iodide."}, "notes": ["The couplings are from the energies of collinear orders, with the relaxed crystal held. 24 runs were made, in cells of up to 56 atoms. The k-meshes have 16 to 36 points.", "The Curie–Weiss temperature is much rougher than an ordering temperature, and can have the wrong sign where couplings compete.", "With the same couplings, quantum spins S would have mean-field and Curie–Weiss temperatures (S + 1)/S times as large as these classical ones.", "With a U the couplings and magnons may still be too strong. Classical spins order too low, which can hide that in the temperature.", "An element's sites are numbered as they come in the structure.", "The remaining notes are on the crystal's structure and ground state.", "In our tests on oxides of divalent Mn or Ni, the gap in r²SCAN with a U was mostly too narrow, by up to 1.8 eV.", "r²SCAN+U can choose the wrong magnetic order, or give one to a crystal that really has none."], "caution": "Some of these results are doubtful; see the notes after them.", "structure": {"cell": {"a": 10.139, "b": 5.92, "c": 4.735}, "sites": [["Ni", "4a", 0, 0, 0], ["Ni", "4c", 0.2268, 0.25, 0.4928], ["Si", "4c", 0.4058, 0.25, 0.9267], ["O", "4c", 0.055, 0.25, 0.7171], ["O", "4c", 0.4065, 0.25, 0.2683], ["O", "8d", 0.163, 0.5301, 0.2744]], "relaxed_in": "r²SCAN+U (U = 2.4 eV on Ni)", "starting_structure": "a measured one from the Crystallography Open Database"}, "values": {"neel_temperature_K": null}, "measured": ["The measured magnetic order is antiferromagnetic, at 2 K, by neutron diffraction, on a powder (Colman et al., arXiv:0907.1366, 2009).", "The measured Néel temperature is about 34 K (quoted by Colman et al., arXiv:0907.1366, 2009).", "A real order can be non-collinear, or repeat over a longer distance than any of the few arrangements that are calculated."], "ground_state": {"method": "r²SCAN+U", "program": "dft", "energy_above_hull_meV_per_atom": 0, "magnetic_order": "antiferromagnetic"}, "notes_on_the_results": {"notes": ["The fit is too poor for any of the figures below to be given as a value. Such a misfit comes from couplings of more than two spins, from orbitals that are filled differently in different orders, or from longer couplings than could be fitted.", "They are fitted to E = −Σ J e·e over pairs of unit vectors, so a positive J favours parallel spins. There are 7 couplings, out to 4.7 Å, which take in those of longer bonds. Of the couplings, 1 is too small to tell from none, and taken as none. The fit misses the energies by 0.91 meV per spin, where those energies span 7.3 meV per spin. The spins are Ni1 2.0 and Ni2 2.0 μB, by the orders' net moments.", "The chief couplings in meV, each with the first atom's number of such neighbours and how their spins lie: Ni1–Ni1 +1.16 (2 at 2.96 Å, parallel); Ni1–Ni2 +1.41 (2 at 3.14 Å, half opposed), +0.78 (2 at 3.59 Å, parallel), −1.08 (2 at 3.64 Å, opposed); Ni2–Ni2 −1.53 (4 at 3.82 Å, half opposed), −1.38 (2 at 4.74 Å, opposed).", "All of one atom's couplings add up to: Ni1 +6.06, Ni2 +6.50 meV. In such a sum each counts as positive where it favours this order. In the model, parallel spins lie 3.7 meV per spin above this order, with the structure held.", "Cooled in UppASD, the model ends in a spiral or canted state, 0.82 meV per spin below this order. That gain is 20.7% of the cooled state's energy. In that state the Ni1–Ni2 pairs at 3.14 Å that are opposed in this order have a mean cosine of +0.67, and the Ni2–Ni2 pairs at 3.82 Å that are parallel in this order have a mean cosine of −0.42. The gain is under twice what the fit misses its own energies by, so it doesn't show which state is really lower.", "In a classical Monte Carlo (UppASD) the cooled state orders at 17 K, against 31 K in mean field. That state isn't the collinear order that was calculated. The Curie–Weiss temperature is −4.1 K."]}, "run_times": {"this_property": ["r²SCAN+U single point, 22 runs (spin-polarised): from 16 s (28 atoms, 36 k-points) to 2.7 min (56 atoms, 16 k-points) on 16 vCPUs, summing to 19 min.", "r²SCAN+U single point, 2 runs (28 atoms, 36 k-points, spin-polarised): 45 s each on 4 vCPUs (AMD EPYC).", "UppASD, classical Heisenberg Monte Carlo temperature scan with the model's ground state (16 spins and 80 couplings per cell, supercells of some thousands of spins): 54 s on 16 vCPUs (AMD EPYC).", "Together these used 5.3 vCPU-hours."]}}